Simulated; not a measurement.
{"fragment": "SiFI3", "formula": "SiFI3", "face": "CoSi(100)", "about": "Part of a network of reactions for the thermal atomic layer deposition of CoSi on itself. The slab was cut from the crystal at rev-vdW-DF2's lattice (a = 4.419 Å), and is 7.5 Å thick, with its lowest 50% of atoms held and Co and Si outermost. In rev-vdW-DF2 it had the lowest surface energy, by only 1 to 3%, of 29 endings of 6 low-index faces that aren't polar, each in its smallest cell, at chemical potentials midway between those of the film's equilibria with its two neighbouring solids. In rev-vdW-DF2's tests of this slab with Cl, CO and an adatom, a finer k-mesh than the energies' moved an energy of adsorption by up to 0.008 eV (0.5%), a wider cell (where the site was the same) by 0.005 eV (0.3%), and more held layers by 0.01 eV (0.7%), where the percentages are of those energies' mean size. The clean slab has no moment in rev-vdW-DF2, but r²SCAN+rVV10 has a magnetic state that is 20 meV an atom lower, which isn't used.", "method": "Plane-wave PAW DFT. rev-vdW-DF2 made the structures and vibrations, from starts that learned potentials proposed, and r²SCAN+rVV10, optB88-vdW and RPBE are single points on those structures. optB88-vdW is close kin to rev-vdW-DF2, so their agreement shows little, and RPBE has no dispersion, so it binds large fragments too weakly. A star marks what is adsorbed. Each fragment is alone in its cell on a clean face, where a film that grows is crowded and rough. Energies are electronic, with no zero-point energy unless they say so. The slab is Co48Si48, with its lowest 48 atoms held, in a cell of 1.17 nm² by 25 Å, with a dipole correction. Its k-mesh is 2×2 shifted for structures and 3×3 for energies, which are extrapolated from a Gaussian smearing of 0.2 eV. Each energy had a search for lower electronic states. rev-vdW-DF2's also tested for a magnet, and the other methods have spin only where it found one. Free molecules and solids were relaxed in rev-vdW-DF2 too, in cells and meshes of their own, and each method has one cutoff for them and the slab. Atoms count as bonded within 1.22 times the sum of their covalent radii plus 0.1 Å, and hollows of different stacking aren't told apart. Wavenumbers are with the slab held still, so by the reduced mass the stretch of a bond to one of its atoms is too low, by up to about half where that atom is much the lighter.", "search": "The learned potential PET-MAD relaxed 112 starts, which were made by bringing the free molecule down onto the face, and as that could put its centre on the slab, 72 more that were docked. It then tried 96 changes to the lowest. Another learned potential relaxed 144 more starts. DFT relaxed 2 of the proposed structures.", "known_errors": ["Against 9 binding energies of H, O and small molecules on Ru, Rh and Ir, derived from measurements, the mean absolute error was 0.33 eV (29% of the mean size) in rev-vdW-DF2, 0.49 (43%) in r²SCAN+rVV10, 0.33 (29%) in optB88-vdW and 0.29 (25%) in RPBE. In rev-vdW-DF2, all of them were too strong. RPBE's error is mostly that of NH₃ and two alkanes, which it binds too weakly or not at all. In rev-vdW-DF2, 7 differences between them of over 0.2 eV (0.61 on average) were 25% off, and 100% had the right sign. So rev-vdW-DF2 missed our pass mark (0.2 eV and 25%, with differences under 50% off and 85% right in sign). Trends between faces are barely tested. No measured case had a halogen, a precursor or a large ligand, or was on Mo or a compound.", "A random 75 early fragments were searched again, about three times as hard and from another seed. In rev-vdW-DF2 that found a state over 0.1 eV lower (3% of a mean formation energy) in 6 of them, by at most 0.8 eV. The larger ones among them had had about 50 to 65 starts on PET-MAD, where later ones have 112."], "first_starts_that_became_something_else_on_PET-MAD": {"SiFI2* + I*": 1}, "adsorption_energy_eV": {"reaction": "SiFI3(g) → SiFI3*", "rev-vdW-DF2": -2.84, "r²SCAN+rVV10": -3.0, "optB88-vdW": -2.85, "RPBE": -1.23, "range": "1.77 eV, 71% of their mean size (0.16 eV without RPBE)", "signs": "agree"}, "formation_energy_eV": {"reaction": "HF(g) + SiH4(g) + 3 HI(g) → SiFI3* + 4 H2(g)", "rev-vdW-DF2": -6.01, "r²SCAN+rVV10": -6.32, "optB88-vdW": -6.12, "RPBE": -4.04, "range": "2.28 eV, 41% of their mean size (0.31 eV without RPBE)", "signs": "agree"}, "desorption": {"about": "Whole, by detailed balance with an ideal gas, assuming that every collision sticks with no barrier, on 15 sites a nm². It may react sooner. The adsorbate's atoms vibrate harmonically on a rigid slab, with imaginary modes and those under 50 cm⁻¹ raised to that, which understates the entropy of what is loosely bound.", "°C": [200, 300, 400], "rev-vdW-DF2_zero_point_change_on_adsorbing_eV": -0.01, "free_energy_of_adsorption_at_10_Pa_eV": {"rev-vdW-DF2": [-1.49, -1.22, -0.96], "r²SCAN+rVV10": [-1.65, -1.38, -1.11], "optB88-vdW": [-1.5, -1.23, -0.97], "RPBE": [0.12, 0.39, 0.66]}, "log10_rate_constant_per_s": {"rev-vdW-DF2": [-12.3, -7.2, -3.7], "r²SCAN+rVV10": [-13.9, -8.6, -4.8], "optB88-vdW": [-12.4, -7.3, -3.7], "RPBE": [4.9, 7.0, 8.4], "range": [18.8, 15.6, 13.2], "range_without_RPBE": [1.6, 1.4, 1.1]}}, "in_rev-vdW-DF2": {"bonded": "Si to 1 Si; I to 1 Co (×3)", "bonds_to_the_slab_Å": {"Si2–Si(s)": [2.5], "I3–Co(s)": [2.58], "I4–Co(s)": [2.53], "I5–Co(s)": [2.56]}, "own_bonds_Å": {"F1–Si2": 1.62, "Si2–I3": 2.68, "Si2–I4": 2.94, "Si2–I5": 2.76}, "bader_charge_e": -0.43, "bader_charges_e": {"F1": -0.86, "Si2": 1.26, "I3": -0.25, "I4": -0.29, "I5": -0.28}, "work_function_eV": {"clean": 4.79, "with_it": 5.12}, "d_band_centre_of_the_bonded_atoms_when_clean_eV": -1.05, "largest_move_of_a_slab_atom_Å": 0.14, "wavenumbers_cm-1": "30 37 47 62 70 76 98 106 111 116 140 175 221 297 798", "poses_and_their_eV_above_it_on_the_structures_mesh": [["Si to 1 Si; I to 1 Co (×3)", 0.0], ["Si to 1 Si; I to 1 Co (×3)", 0.16]], "structure_Å": "F1 0.00 0.00 3.90; Si2 -0.05 -0.55 2.37; I3 -0.06 -3.23 2.56; I4 2.88 -0.64 2.54; I5 -2.80 -0.31 2.48; Si(s) 0.61 0.31 0.11; Co(s) -0.32 -3.80 0.06; Co(s) 2.81 -0.76 0.02; Co(s) -3.40 -0.71 0.03"}, "run_times": ["a search for a fragment's poses with the learned potential PET-MAD (101 atoms): 1,172 s on 16 vCPUs (Intel Xeon).", "relaxations with a learned potential, and not DFT (101 atoms): 21 s on one shared H100.", "rev-vdW-DF2 relaxation of a slab, 3 runs (96 to 101 atoms): 26 to 231 s each on 16 vCPUs (AMD EPYC, Intel Xeon).", "rev-vdW-DF2 single point on a slab, with a search for lower electronic states, 3 runs (96 to 101 atoms): 18 to 669 s each on 16 vCPUs (AMD EPYC).", "r²SCAN+rVV10 single point on a slab, with a search for lower electronic states, 2 runs (96 to 101 atoms): 173 to 232 s each on 16 vCPUs (AMD EPYC, Intel Xeon).", "optB88-vdW single point on a slab, with a search for lower electronic states, 2 runs (96 to 101 atoms): 42 to 178 s each on 16 vCPUs (AMD EPYC, Intel Xeon).", "RPBE single point on a slab, with a search for lower electronic states, 2 runs (96 to 101 atoms): 36 to 61 s each on 16 vCPUs (AMD EPYC).", "rev-vdW-DF2 force constants of an adsorbate by finite differences in the DFT code (101 atoms): 950 s on 16 vCPUs (Intel Xeon)."]}